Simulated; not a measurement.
{"formula": "MgPd4Al3", "space_group": "P4/mmm", "property": "orbital make-up of the electronic states", "method": {"name": "r²SCAN, with Löwdin's projections of the states", "program": "our DFT code", "known_error": "In our tests on 61 crystals, our DFT code and VASP agreed within 0.05 eV on a centre and 1 point on a share nine times in ten, but another choice of orbitals often changes a share by 10 to 60% of itself, and typically moves a centre by 0.1 eV, or by 0.3 for an early metal's d and 0.7 for a metal's p."}, "notes": ["Our DFT code projects the states on free atoms' orbitals, made orthogonal by Löwdin's method, and our own script averages over energy, so counts and shares are approximate.", "A shell's centre is the mean energy of the middle 80% of its filled states, over all its element's atoms, and its marks are the means around their 10% and 90% points. Its count includes its share of the bonds, so a formally empty shell has one too.", "Energies are from the Fermi level, and states are counted down to −12 eV, or −17 for Al 3p. A shell may have gaps between its marks, so its centre is a mean and needn't be a level. Weight in a distant band can pull a mark far out, and the centre too.", "Densities of states are of both spins, and are converged to about 5%, except beside narrow peaks and in dips. Those at the Fermi level are averaged over about 0.1 eV, so beside a steep edge they take in its tail.", "The rest of the states lies in shells that aren't named, such as most elements' outer s, or in no orbital, as between the atoms. Most metals' empty p shells aren't projected on, so their neighbours' counts and shares take in part of that weight."], "values": {"filled_shells": {"Pd 4d": {"electrons_per_atom": 9.4, "centre_eV": -3.9, "lower_mark_eV": -5.6, "upper_mark_eV": -2.3}, "Al 3p": {"electrons_per_atom": 2.3, "centre_eV": -3.96, "lower_mark_eV": -7.4, "upper_mark_eV": -0.6}}, "states_at_the_fermi_level_per_eV_per_atom": 0.32, "mean_states_per_eV_per_atom_in_ranges_from_the_fermi_level": {"−1.5 to 0 eV": 0.34, "−0.3 to 0 eV": 0.34, "0 to 0.3 eV": 0.32, "0 to 1.5 eV": 0.26}, "shares_at_the_fermi_level_percent": {"Al 3p": 43, "Pd 4d": 33, "the rest": 24}, "states_at_the_fermi_level_per_eV_per_atom_of_its_element": {"Pd 4d": 0.21, "Al 3p": 0.37}}, "structure": {"cell": {"a": 4.334, "c": 6.186}, "sites": [["Mg", "1a", 0, 0, 0], ["Pd", "4i", 0, 0.5, 0.2596], ["Al", "1b", 0, 0, 0.5], ["Al", "1c", 0.5, 0.5, 0], ["Al", "1d", 0.5, 0.5, 0.5]], "relaxed_in": "r²SCAN", "starting_structure": "a calculated one from the Alexandria database"}, "ground_state": {"method": "r²SCAN", "program": "our DFT code", "energy_above_hull_meV_per_atom": 12, "magnetic_order": "none"}, "notes_on_the_results": {"notes": ["Within 1.5 eV of the Fermi level the density of states, per eV and atom and averaged over about 0.1 eV, is highest (0.51) at −0.80 eV. It stays above half of that from −1.08 to +0.78 eV. Within 1.5 eV of the Fermi level it is lowest (0.14) at the lower end of that range."]}, "run_times": {"this_property": ["Our DFT code, r²SCAN single point with density of states (8 atoms, 384 k-points, 2,475-point k-mesh for the density of states): 29 s on 4 vCPUs (AMD EPYC)."]}}